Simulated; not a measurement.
{"formula": "Ba3In2Al2", "space_group": "C2/m", "property": "Bader charges", "method": {"name": "r²SCAN, with Bader's analysis of the density", "program": "our DFT code", "known_error": "In our tests on over 100 crystals, our DFT code's and VASP's mean charges of an element differed by 0.01 e in the median, and by about 0.3 e at most, in perchlorates, where our DFT code's match a calculation with all the electrons."}, "notes": ["Sites are numbered by element in the order of the structure's list, and are given only where an element's atoms differ by 0.05 e or more.", "A Bader charge is not an oxidation state: in a salt it's usually smaller, and in an alloy it also counts how the atoms share the space.", "Our own script averages the atoms' charges, and gives any maximum of the density on a bond between two like atoms of a non-metal or metalloid to those atoms.", "Electrons between the atoms, as in an electride, count as an atom's unless the density has a maximum there."], "values": {"mean_charges_e": {"Ba": 1.17, "In": -1.18, "Al": -0.56}, "charges_of_unlike_sites_e": {"Ba1": 1.22, "Ba2": 1.14}, "mean_basin_volumes_Å3": {"Ba": 33.0, "In": 47.5, "Al": 31.4}}, "structure": {"cell": {"a": 13.241, "b": 4.582, "c": 9.444, "beta": 116.29}, "sites": [["Ba", "2a", 0, 0, 0], ["Ba", "4i", 0.1945, 0, 0.6432], ["In", "4i", 0.4882, 0, 0.6674], ["Al", "4i", 0.2989, 0, 0.0635]], "relaxed_in": "r²SCAN", "starting_structure": "a calculated one from the Alexandria database"}, "ground_state": {"method": "r²SCAN", "program": "our DFT code", "energy_above_hull_meV_per_atom": 43, "magnetic_order": "none"}, "run_times": {"this_property": ["Our DFT code, r²SCAN single point with Bader charges (7 atoms, 432 k-points): 10 s on 16 vCPUs (AMD EPYC)."]}}